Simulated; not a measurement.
{"formula": "NH4AgWS4", "space_group": "I-4", "property": "relaxed structure and formation energy", "method": {"name": "r²SCAN+rVV10", "program": "dft", "known_error": "On molecular and organic crystals with hydrogen in our tests, none with a Hubbard U, it put 14 formation energies 0.1 eV per atom below their measured enthalpies, and made volumes 5% too small, on average. Its competing phases and elements may have used any of our builds. Put on one zero, their energies agreed within 0.13 meV per atom in nine of ten, but about one magnetic run in fifty ended in another state."}, "notes": ["The values with spin–orbit coupling rest on a further run, with no atom moved. All the others leave it out.", "The hull is built from a list of measured and predicted phases of these elements, in the same method. Most of those were relaxed by a learned potential and then loosely by DFT, which in a few left the potential's cell as it was.", "In our tests the cohesive energies of 22 transition metals missed by 0.4 eV per atom on average, and a compound carries its elements' errors in proportion.", "The formation energy leaves out zero-point energy, which matters with so much hydrogen, and in our tests those of compounds rich in N–H bonds lay 0.06 to 0.19 eV per atom below their measured enthalpies.", "Our list of phases has no other structure of this formula, so none was compared.", "r²SCAN+rVV10 puts Cu's and Ag's filled d levels too high, so such a compound's gap is typically 0.6 to 1.1 eV too narrow, and can close."], "caution": "Some of these results are doubtful; see the notes after them.", "values": {"formation_energy_eV_per_atom": -0.436, "energy_above_hull_meV_per_atom": 28, "cohesive_energy_eV_per_atom": 3.89, "band_gap_eV": 1.83, "gap_is_direct": false, "least_direct_gap_eV": 2.13, "density_g_per_cm3": 3.98, "volume_Å3_per_atom": 16.59, "magnetic_order": "none", "formation_energy_with_spin_orbit_eV_per_atom": -0.431, "band_gap_with_spin_orbit_eV": 1.81, "least_direct_gap_with_spin_orbit_eV": 2.09, "dimensions_of_bonding": 1, "is_polar": false, "nearest_neighbours_Å": {"N–H": 1.03, "W–S": 2.21, "Ag–S": 2.53}, "neighbours": {"Ag": "4 S at 2.53 Å and 2 W at 2.91 Å [AgS₄ tetrahedron, angles 95 to 117°]", "W": "4 S at 2.21 Å and 2 Ag at 2.91 Å [WS₄ tetrahedron, angles 107 to 114°]", "N": "4 H at 1.03 Å", "H": "1 N at 1.03 Å, facing 1 S at 2.56 Å (N–H···S 138°)", "S": "1 W at 2.21 Å and 1 Ag at 2.53 Å (W–S–Ag 76°)"}, "lowest_mixture_of_other_formulas": [{"formula": "(NH4)2WS4", "space_group": "Pnma", "share_of_atoms": 0.682, "formation_energy_eV_per_atom": -0.471, "structure_is_from": "the Materials Project"}, {"formula": "WS2", "space_group": "P6_3/mmc", "share_of_atoms": 0.136, "formation_energy_eV_per_atom": -0.916, "structure_is_from": "the Materials Project"}, {"formula": "AgS2", "space_group": "Pa-3", "share_of_atoms": 0.091, "formation_energy_eV_per_atom": -0.093, "structure_is_by_analogy": true}, {"formula": "Ag2S", "space_group": "P2_1/c", "share_of_atoms": 0.091, "formation_energy_eV_per_atom": -0.107, "structure_is_from": "the Materials Project"}], "energy_above_that_mixture_meV_per_atom": 28}, "structure": {"cell": {"a": 7.914, "c": 5.829}, "sites": [["Ag", "2a", 0, 0, 0], ["W", "2b", 0, 0, 0.5], ["N", "2c", 0, 0.5, 0.25], ["H", "8g", 0.0442, 0.4024, 0.3496], ["S", "8g", 0.1219, 0.7992, 0.7062]], "relaxed_in": "r²SCAN+rVV10", "before_relaxation": {"source": "a calculated one from the Materials Project", "space_group": "I-4", "cell": {"a": 8.152, "c": 5.92}, "sites": [["Ag", "2a", 0, 0, 0], ["W", "2b", 0, 0, 0.5], ["N", "2c", 0, 0.5, 0.25], ["H", "8g", 0.0164, 0.3969, 0.3496], ["S", "8g", 0.1196, 0.8036, 0.7043]]}}, "notes_on_the_results": {"notes": ["DFT reaches this structure both by itself and after a learned potential has taken the relaxation's first steps. Its relaxation looked for no distortion of lower symmetry, except any that an order of spins or orbitals brings. A separate calculation of its harmonic phonons, in the same method, gave an imaginary mode. That may mean that the crystal would distort at 0 K. These values are for the structure as given.", "Through its 4 S, Ag shares edges with 2 W. Through its 4 S, W shares edges with 2 Ag. That count leaves out N.", "The strongest bonds, judged by their lengths, form chains and separate NH₄ groups, and the shortest contact between those is H–S at 2.56 Å. Between atoms other than H it is N–S at 3.40 Å.", "The formation energy is relative to fcc Ag, bcc W, N₂ molecules, H₂ molecules and orthorhombic S₈.", "No moments survive from a start with parallel spins.", "The band gap is indirect, from a point near k = (0.47, 0.16, 0.51) to the zone-boundary point k = (1, 0, 0). The least direct gap lies at a point near k = (0, 0, 0.67). Here k is in the reciprocal axes of the conventional cell."]}, "run_times": {"relaxation_and_ground_state": ["r²SCAN+rVV10 single point, 3 runs (11 atoms): from 8 s (32 k-points) to 19 s (45 k-points, spin-polarised) on 4 vCPUs, summing to 46 s.", "r²SCAN+rVV10 relaxation, 3 runs (11 atoms): from 13 s to 24 s (both of those: 32 k-points, 6 steps) on 4 vCPUs, summing to 56 s.", "r²SCAN+rVV10 relaxation (11 atoms, 256 k-points, 2 steps): 8 s on 16 vCPUs (AMD EPYC).", "r²SCAN+rVV10 single point with band energies (11 atoms, 45 k-points, bands at 77 k-points): 9 s on 16 vCPUs (AMD EPYC).", "r²SCAN+rVV10 single point with band energies, 3 runs (11 atoms, 45 k-points): from 8 s (bands at 17 k-points) to 14 s (bands at 60 k-points) on 4 vCPUs (AMD EPYC), summing to 31 s.", "r²SCAN+rVV10+SOC single point with band energies (11 atoms, 32 k-points, bands at 12 k-points): 8 s on 16 vCPUs (AMD EPYC).", "Together these used 16 vCPU-minutes."]}}